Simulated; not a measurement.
{"material": "amorphous SiO₂/largely crystalline HfO₂ with an oxide layer of 75% Ta and 25% P", "family": "dipole layers between amorphous silica and largely crystalline hafnia", "design": {"dopant": "Ta", "codopant": "P", "share": 25}, "added_cations_1e14_per_cm2": {"P": 1.81, "Ta": 5.44}, "method": "Learned potentials made this structure. NEP89 quenched the two films, and PET-MAD relaxed them, and then, with every mass set to 25 u, melted the middle of the stack at 5000 K, held it at 3200 K for 4.5 ps, cooled it to 1400 K in 9 ps and then to 100 K, and relaxed it. r²SCAN at 500 eV (PAW, Γ point, dipole correction) then relaxed it for up to 12 steps, towards 0.12 eV/Å. Atoms tagged 0 stayed where the potentials put them, and those tagged 2 moved as one body. The undoped stacks' and crystalline oxides' values were calculated beforehand in the DFT code, with the same PAW files. A threshold shift is the vacuum step of a blank, which is the same stack with a layer of HfO₂, less this stack's. In trials with P alone, no chain of bonds joined the silica to the hafnia in 3 of 16 cells. The shift of such a cell is that of two separate faces with the oxide between them, and not of a bonded gate stack.", "check_against_measurements": "This method missed its check: for six elements, differences between mean shifts were 0.32 V off, where 0.25 was allowed and predicting no change gives 0.44. That supports a large change's direction, and not its size. The other quantities are unchecked.", "limits": "There is no silicon channel, gate metal or fixed charge, and the layer was put at the interface by hand. The potentials have no explicit long-range electrostatics. PET-MAD's energies favour large dipoles more than r²SCAN's do, so it probably exaggerates differences between layers. The slab's free faces can set its gap. The melt's height is fixed by an assumed volume for each oxide, which the added thickness mostly repeats.", "note": "This is one small glass. Its step scatters from glass to glass by 0.6 to 1.2 V, depending on the layer, so only the mean of many is a prediction. A state's shares are as the DFT code divides it among the atoms, and another division would give other shares.", "zero_of_the_shifts": "The blank only adds HfO₂ to HfO₂, which should shift nothing, yet its vacuum step lies 0.26 ± 0.05 V from that of the stack with no layer, for an unknown cause. So the zero of these shifts is unsure by about that much, and those from the blank were mostly more negative than the measured ones. This layer's mean shift is negative from the blank and positive from the stack with no layer, so the calculation doesn't show which way it moves a threshold.", "threshold_shift_of_all_cells_V": {"mean": -0.209, "standard_error": 0.077, "cells": 125, "mean_from_the_stack_with_no_layer": 0.042}, "r2SCAN": {"vacuum_step_hafnia_less_silica_eV": -1.865, "slab_gap_eV": 4.02, "highest_filled_state_shares": {"Si": 0.0, "O": 0.97, "Hf": 0.01, "Ta": 0.0, "P": 0.01}, "lowest_empty_state_shares": {"Si": 0.0, "O": 0.35, "Hf": 0.08, "Ta": 0.57, "P": 0.0}, "threshold_shift_V": 0.357, "largest_force_left_eV_per_angstrom": 0.071, "dopants": {"P": {"effective_coordination_number": 3.93, "oxygen_bond_angstrom": 1.55, "share_of_its_oxygens_on_Si": 0.0, "share_of_its_oxygens_on_Hf": 0.88}, "Ta": {"effective_coordination_number": 4.57, "oxygen_bond_angstrom": 1.906, "share_of_its_oxygens_on_Si": 0.32, "share_of_its_oxygens_on_Hf": 0.41}}, "Si_O_Si_bridges": 44, "oxygens_on_one_Si": 8, "O_O_bonds": 0}, "structure_from_the_learned_potentials": {"cell_angstrom": [10.5, 10.5, 30.0], "elements": "Si O O O O O O Si O Si O O Si O Si Si O O O O O O O Si O Si Si Si O Si O O Si O Si O O O Si Si O O O O O O Si Si O O O O O O Si Si O O O O O Si Si O O O O Si O Si O Si O Hf Hf O Hf Hf Hf O O Hf Hf O O Hf Hf O Hf O O O O O O O Hf O Hf Hf O O O Hf O O O O O O Hf O O Hf O O O Hf O O O Hf O O O Hf O Hf O O O O O O O Hf Hf O Hf Hf O O O O O Ta O O O O O O O Ta O O O O O O Ta O Ta P O O Ta O Ta O P O", "tags": "0001010101010001011001101010100111000001011010011110001100101100101111101222212122212212112121222111122122112211111112222221122111212121122121111111111111111111111111111111", "positions_angstrom": [[4.192, 7.309, 6.271], [10.113, 2.678, 6.947], [5.676, 0.878, 5.149], [6.933, 5.493, 13.04], [7.445, 2.252, 6.654], [4.487, 7.504, 12.547], [2.158, 2.069, 6.426], [5.726, 8.252, 11.774], [2.629, 6.923, 6.044], [1.064, 2.678, 12.279], [1.363, 6.406, 8.372], [2.508, 6.008, 10.399], [7.486, 5.762, 8.605], [6.693, 7.176, 8.492], [5.198, 10.013, 5.968], [8.814, 0.233, 9.714], [8.448, 8.192, 6.404], [7.754, 5.394, 10.226], [7.155, 7.484, 11.6], [10.499, 6.681, 6.004], [5.989, 3.708, 5.281], [4.92, 5.843, 9.665], [2.088, 8.698, 9.952], [3.377, 1.341, 7.221], [0.938, 9.395, 12.377], [1.363, 6.176, 6.744], [0.702, 9.103, 10.804], [5.959, 2.256, 6.031], [3.636, 1.154, 15.979], [1.162, 3.162, 7.107], [6.44, 9.789, 6.989], [7.904, 3.098, 17.422], [1.555, 7.133, 9.766], [10.331, 10.305, 10.145], [8.837, 1.728, 7.252], [5.156, 6.067, 5.912], [8.263, 9.516, 8.808], [6.666, 4.734, 7.651], [5.213, 7.354, 9.109], [9.207, 1.832, 13.716], [4.788, 8.552, 5.365], [3.743, 3.449, 9.928], [6.735, 4.538, 15.598], [4.737, 2.256, 7.131], [7.797, 1.074, 13.46], [1.644, 3.34, 8.663], [6.424, 5.077, 6.057], [7.668, 10.291, 12.459], [6.174, 9.621, 12.547], [4.01, 4.934, 12.002], [10.019, 2.151, 12.341], [8.926, 6.031, 7.922], [8.643, 1.626, 8.859], [3.774, 10.405, 6.637], [3.775, 4.992, 10.418], [7.896, 6.033, 11.771], [4.245, 7.67, 7.869], [7.83, 5.786, 5.557], [5.168, 8.481, 10.258], [1.404, 4.589, 6.421], [7.846, 0.377, 10.974], [0.477, 5.533, 12.889], [8.938, 6.659, 6.411], [8.978, 0.225, 6.639], [1.862, 2.32, 13.678], [2.813, 1.052, 8.718], [0.141, 7.549, 10.516], [2.519, 2.4, 9.636], [1.826, 1.978, 11.027], [3.504, 6.205, 12.884], [9.462, 5.976, 12.317], [8.029, 9.513, 7.197], [6.004, 7.076, 19.304], [9.543, 1.517, 24.424], [4.295, 9.35, 23.323], [0.796, 7.912, 24.848], [6.044, 1.515, 24.425], [0.535, 2.8, 18.58], [9.543, 6.766, 24.423], [4.181, 9.533, 21.063], [2.545, 8.234, 23.031], [7.793, 9.353, 23.326], [2.544, 6.763, 24.42], [6.039, 4.106, 19.405], [0.791, 5.471, 24.79], [0.794, 4.1, 23.322], [9.568, 5.448, 20.794], [7.789, 5.473, 24.797], [2.489, 0.339, 20.665], [0.798, 9.803, 21.326], [7.795, 2.666, 24.85], [0.344, 5.09, 14.416], [6.044, 2.986, 23.035], [2.031, 8.868, 19.367], [7.795, 7.915, 24.851], [4.293, 7.912, 24.849], [7.792, 4.103, 23.325], [2.246, 3.807, 19.331], [7.636, 8.34, 19.538], [5.914, 0.52, 20.726], [7.89, 9.592, 21.124], [2.544, 2.983, 23.03], [4.292, 2.662, 24.849], [4.299, 8.168, 19.448], [7.789, 0.224, 24.799], [9.532, 0.264, 22.84], [4.032, 9.198, 17.63], [3.242, 1.115, 18.734], [0.796, 2.662, 24.848], [2.54, 0.259, 22.838], [2.542, 5.455, 20.62], [7.801, 4.32, 21.202], [4.209, 4.308, 21.083], [4.217, 3.017, 19.346], [0.944, 1.592, 20.318], [6.587, 7.687, 14.909], [9.545, 4.084, 19.362], [0.794, 9.35, 23.322], [9.543, 8.238, 23.035], [6.039, 0.263, 22.839], [0.791, 0.221, 24.792], [4.294, 4.101, 23.322], [2.541, 5.509, 22.838], [7.642, 1.555, 20.835], [4.135, 5.7, 14.295], [6.044, 6.764, 24.424], [6.038, 5.512, 22.837], [5.992, 5.621, 20.716], [9.387, 1.519, 18.997], [0.685, 6.874, 20.155], [4.294, 0.221, 24.794], [8.041, 6.761, 20.651], [6.045, 8.237, 23.036], [4.227, 1.636, 20.978], [9.532, 5.513, 22.838], [7.79, 2.965, 19.408], [9.658, 0.362, 20.662], [9.544, 2.988, 23.035], [2.544, 1.514, 24.422], [0.445, 6.143, 16.114], [4.294, 5.47, 24.793], [7.897, 8.258, 17.591], [5.73, 1.605, 18.754], [0.822, 4.566, 21.31], [1.091, 1.784, 16.911], [8.652, 4.154, 16.125], [8.898, 9.326, 12.872], [10.456, 4.178, 16.967], [3.401, 6.279, 18.66], [1.669, 9.955, 15.007], [4.119, 6.802, 20.981], [6.239, 10.452, 16.432], [1.89, 6.478, 12.886], [10.478, 9.352, 14.071], [4.908, 6.294, 16.614], [0.965, 4.259, 11.988], [5.977, 9.566, 19.306], [8.885, 6.02, 16.186], [4.082, 4.098, 17.527], [0.251, 7.701, 14.783], [7.357, 8.996, 16.03], [8.953, 9.546, 15.427], [1.821, 1.26, 15.294], [3.728, 5.567, 17.251], [2.42, 5.685, 16.466], [9.897, 8.979, 19.415], [5.966, 5.895, 14.695], [10.301, 0.91, 14.512], [4.605, 0.414, 17.438], [0.573, 7.523, 17.758], [0.69, 8.105, 19.145], [8.903, 3.147, 14.556]]}, "structure_after_r2SCAN": {"cell_angstrom": [10.5, 10.5, 30.0], "elements": "Si O O O O O O Si O Si O O Si O Si Si O O O O O O O Si O Si Si Si O Si O O Si O Si O O O Si Si O O O O O O Si Si O O O O O O Si Si O O O O O Si Si O O O O Si O Si O Si O Hf Hf O Hf Hf Hf O O Hf Hf O O Hf Hf O Hf O O O O O O O Hf O Hf Hf O O O Hf O O O O O O Hf O O Hf O O O Hf O O O Hf O O O Hf O Hf O O O O O O O Hf Hf O Hf Hf O O O O O Ta O O O O O O O Ta O O O O O O Ta O Ta P O O Ta O Ta O P O", "tags": "0001010101010001011001101010100111000001011010011110001100101100101111101222212122212212112121222111122122112211111112222221122111212121122121111111111111111111111111111111", "positions_angstrom": [[4.192, 7.309, 6.271], [10.113, 2.678, 6.947], [5.676, 0.878, 5.149], [6.875, 5.394, 13.034], [7.445, 2.252, 6.654], [4.449, 7.433, 12.592], [2.158, 2.069, 6.426], [5.681, 8.187, 11.806], [2.629, 6.923, 6.044], [1.029, 2.593, 12.302], [1.363, 6.406, 8.372], [2.47, 5.992, 10.418], [7.486, 5.762, 8.605], [6.693, 7.176, 8.492], [5.198, 10.013, 5.968], [8.785, 0.234, 9.725], [8.448, 8.192, 6.404], [7.73, 5.363, 10.22], [7.104, 7.411, 11.637], [10.499, 6.681, 6.004], [5.989, 3.708, 5.281], [4.89, 5.842, 9.657], [2.04, 8.681, 9.989], [3.377, 1.341, 7.221], [0.886, 9.323, 12.416], [1.363, 6.176, 6.744], [0.648, 9.07, 10.834], [5.959, 2.256, 6.031], [3.509, 1.033, 16.064], [1.162, 3.162, 7.107], [6.44, 9.789, 6.989], [7.736, 3.028, 17.446], [1.516, 7.119, 9.779], [10.288, 10.292, 10.196], [8.837, 1.728, 7.252], [5.156, 6.067, 5.912], [8.263, 9.516, 8.808], [6.666, 4.734, 7.651], [5.213, 7.354, 9.109], [9.144, 1.758, 13.726], [4.788, 8.552, 5.365], [3.73, 3.436, 9.925], [6.58, 4.378, 15.572], [4.737, 2.256, 7.131], [7.726, 1.03, 13.448], [1.644, 3.34, 8.663], [6.424, 5.077, 6.057], [7.61, 10.251, 12.445], [6.131, 9.559, 12.568], [3.979, 4.902, 11.985], [9.98, 2.07, 12.364], [8.926, 6.031, 7.922], [8.643, 1.626, 8.859], [3.774, 10.405, 6.637], [3.747, 4.983, 10.402], [7.847, 5.959, 11.781], [4.245, 7.67, 7.869], [7.83, 5.786, 5.557], [5.14, 8.446, 10.289], [1.404, 4.589, 6.421], [7.776, 0.349, 10.962], [0.421, 5.452, 12.915], [8.938, 6.659, 6.411], [8.978, 0.225, 6.639], [1.796, 2.201, 13.71], [2.813, 1.052, 8.718], [0.089, 7.518, 10.518], [2.507, 2.388, 9.642], [1.807, 1.947, 11.029], [3.436, 6.14, 12.889], [9.413, 5.896, 12.327], [8.029, 9.513, 7.197], [5.759, 7.032, 19.374], [9.295, 1.469, 24.456], [4.047, 9.302, 23.356], [0.548, 7.863, 24.88], [5.796, 1.467, 24.457], [0.302, 2.714, 18.586], [9.295, 6.718, 24.455], [3.96, 9.466, 21.1], [2.297, 8.186, 23.063], [7.545, 9.305, 23.359], [2.296, 6.715, 24.452], [5.806, 4.054, 19.42], [0.542, 5.423, 24.822], [0.546, 4.052, 23.354], [9.33, 5.367, 20.818], [7.541, 5.425, 24.829], [2.266, 0.27, 20.695], [0.562, 9.734, 21.36], [7.547, 2.617, 24.883], [0.274, 4.998, 14.44], [5.796, 2.938, 23.067], [1.796, 8.773, 19.401], [7.547, 7.867, 24.883], [4.045, 7.864, 24.881], [7.544, 4.055, 23.357], [2.019, 3.696, 19.365], [7.385, 8.276, 19.544], [5.684, 0.456, 20.753], [7.627, 9.525, 21.14], [2.296, 2.935, 23.062], [4.044, 2.614, 24.881], [4.041, 8.091, 19.473], [7.541, 0.176, 24.831], [9.284, 0.216, 22.872], [3.809, 9.062, 17.632], [3.086, 0.959, 18.796], [0.548, 2.614, 24.88], [2.291, 0.211, 22.87], [2.302, 5.364, 20.639], [7.55, 4.262, 21.231], [3.982, 4.24, 21.103], [3.997, 2.936, 19.359], [0.718, 1.501, 20.329], [6.458, 7.565, 14.916], [9.31, 3.992, 19.4], [0.546, 9.302, 23.355], [9.294, 8.19, 23.068], [5.791, 0.215, 22.871], [0.542, 0.173, 24.824], [4.046, 4.053, 23.354], [2.292, 5.461, 22.87], [7.416, 1.496, 20.882], [4.035, 5.576, 14.294], [5.796, 6.715, 24.456], [5.79, 5.464, 22.869], [5.752, 5.546, 20.742], [9.156, 1.426, 19.021], [0.44, 6.778, 20.145], [4.046, 0.172, 24.827], [7.83, 6.694, 20.631], [5.797, 8.188, 23.068], [4.003, 1.581, 21.023], [9.283, 5.465, 22.87], [7.547, 2.883, 19.428], [9.433, 0.283, 20.685], [9.295, 2.94, 23.068], [2.296, 1.466, 24.454], [0.297, 6.063, 16.121], [4.045, 5.422, 24.826], [7.693, 8.123, 17.611], [5.559, 1.549, 18.81], [0.583, 4.497, 21.342], [0.941, 1.699, 16.945], [8.489, 4.061, 16.134], [8.846, 9.293, 12.847], [10.286, 4.106, 17.017], [3.232, 6.156, 18.678], [1.553, 9.85, 15.08], [3.841, 6.735, 21.009], [6.091, 10.306, 16.472], [1.824, 6.406, 12.905], [10.393, 9.271, 14.089], [4.778, 6.157, 16.645], [0.93, 4.176, 12.034], [5.716, 9.53, 19.279], [8.728, 5.927, 16.15], [3.851, 3.977, 17.533], [0.135, 7.599, 14.773], [7.227, 8.876, 16.029], [8.827, 9.422, 15.428], [1.708, 1.16, 15.343], [3.571, 5.465, 17.257], [2.274, 5.641, 16.463], [9.672, 8.899, 19.433], [5.863, 5.769, 14.671], [10.198, 0.817, 14.548], [4.47, 0.256, 17.507], [0.358, 7.454, 17.758], [0.456, 8.021, 19.152], [8.839, 3.07, 14.576]]}, "run_times": ["melt and quench of 2 cells with the learned potential PET-MAD, 64 runs (172 atoms): 3,131 to 8,071 s each on 4 vCPUs (AMD EPYC).", "r²SCAN relaxation, 128 runs (172 atoms): 114 to 1,486 s each on 16 vCPUs (AMD EPYC, Intel Xeon).", "HSE06 single point, 4 runs (172 atoms): 612 to 1,026 s each on 16 vCPUs (AMD EPYC, Intel Xeon)."]}